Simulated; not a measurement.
{"formula": "NiTiO3", "space_group": "R-3", "property": "the electronic and static permittivities, Born charges and optical vibrations at Γ", "method": {"name": "the dielectric response, starting from the crystal as relaxed in PBE+D3", "program": "our DFT code", "run_in": "PBE+D3", "as_run": ["Our DFT code calculated the response to a field and the vibrations at Γ by perturbation theory in PBE+D3, for the relaxed crystal, in its magnetic order."], "by_quantity": ["birefringence: PBE+D3, of the electrons alone, at long wavelengths; in size", "refractive index: PBE+D3, of the electrons alone, at long wavelengths"], "in_general": "Perturbation theory gives the electronic permittivity and, except in most magnets, the Born charges. Where it can't take the ground state's functional, another stands in. Harmonic vibrations give the ions' part. Against measurements, r²SCAN's electronic permittivity was typically 5% off (HSE06's 2%), at worst 31% high or 66% low, and the top frequency 3%. Across 120 crystals, r²SCAN's static permittivity was typically 4% off below 20, and 21% above. Our DFT code gives the electrons' response and force constants. A repeat uses VASP. Our own scripts take slopes where runs give only forces or Berry phases, impose symmetry and sum rules, find the modes, and apply Gonze and Lee's formulas.", "caveats": ["In our tests r²SCAN's ε∞ was 7% above measurement in GaAs, but 29% in Cu₂O, whose band edge has d states."]}, "notes": ["Our DFT code calculated the response to a field and the vibrations at Γ by perturbation theory in PBE+D3, for the relaxed crystal, in its magnetic order."], "caution": "Some of these results are doubtful; see the notes after them.", "structure": {"cell": {"a": 5.038, "c": 13.693}, "sites": [["Ni", "6c", 0, 0, 0.1508], ["Ti", "6c", 0, 0, 0.3564], ["O", "18f", 0.0124, 0.6978, 0.2525]], "relaxed_in": "PBE+D3", "starting_structure": "a measured one from the Crystallography Open Database"}, "values": {"electronic_permittivity": 8.77, "static_permittivity": 25.4, "refractive_index": 2.962, "birefringence": 0.03, "lowest_optical_vibration_at_Γ_in_cm⁻¹": 189, "highest_vibration_at_Γ_without_the_longitudinal_shift_in_cm⁻¹": 658, "highest_vibration_at_Γ_with_the_longitudinal_shift_in_cm⁻¹": 690}, "notes_on_the_results": {"notes": ["Electronic permittivity ε∞, with the ions held: 8.83 in the plane of a and b and 8.65 along c, with a mean of 8.77. Well below the gap and above the vibrations, the mean gives a refractive index of 2.962, and the birefringence is 0.030, with the lower index for a field along c. In PBE+D3, whose gaps are usually too narrow, the least direct gap is only 1.29 eV, so the index and the figures that follow from it may be too large. In our tests r²SCAN's ε∞ was 7% above measurement in GaAs, but 29% in Cu₂O, whose band edge has d states.", "Born charges in e, as means over directions: Ni +2.16, Ti +5.56 (principal values +4.48, +6.10 and +6.10), O −2.57 (principal values −3.93, −2.47 and −1.32).", "Static permittivity, with the ions free and the cell held: 27.9 in the plane of a and b and 20.5 along c, with a mean of 25.4. Of the 16.6 that the ions add to the mean, 7.17 comes from the vibration at 296 cm⁻¹ (kinetic energy 77% O and 19% Ni), 2.37 from that at 523 cm⁻¹ (87% O and 13% Ti) and 2.22 from that at 262 cm⁻¹ (52% Ni and 46% O). The lowest vibration that adds 0.1 or more is at 225 cm⁻¹ (49% Ti, 41% Ni and 10% O), and adds 1.44. The polar vibrations' mean frequency, weighted by what each adds and taken over inverse squares, is 312 cm⁻¹.", "Optical vibrations at Γ, without the longitudinal shift, run from 189 to 658 cm⁻¹, and number 27. The lowest one's kinetic energy is 82% Ni and 16% Ti, and the highest one's 99% O. With the field that a long polar wave brings, the highest frequency in any direction is 690 cm⁻¹, and that vibration's kinetic energy is 71% O and 27% Ti."], "on_the_method": {"caveats": ["In PBE+D3, whose gaps are usually too narrow, the least direct gap is only 1.29 eV, so the index and the figures that follow from it may be too large.", "D3's coefficients change steeply with this crystal's size, which may have given it a false cell, energy, modulus or magnetic order."]}}, "run_times": {"this_calculation": ["Our DFT code, PBE+D3 DFPT Γ-point phonons, permittivity and Born charges with their ground state (20 atoms, 108 k-points, 144-point k-mesh for the field's response in a reduced basis, spin-polarised): 13 min on 16 vCPUs (Intel Xeon)."]}}